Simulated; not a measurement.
{"formula": "KP", "space_group": "P2_12_12_1", "property": "second-order optical susceptibility", "method": {"name": "r²SCAN perturbation theory to third order, for the electrons at low frequency with the ions held, on the structure from r²SCAN+rVV10", "program": "The DFT code, with our own scripts for the figures over directions", "known_error": "In our tests on CdTe, ZnGeP₂, GaAs and ZnO, whose gaps in r²SCAN are under 1.5 eV, the largest entries were 1.2, 1.2, 1.35 and 3.2 times those measured with infrared light (ZnO's by Zu et al., arXiv:2304.14532), and a smaller entry was far rougher."}, "notes": ["The response has local fields but no excitons, and keeps r²SCAN's own gap, which is about 1.4 eV on its k-mesh, though a mesh can miss the band edges.", "d is half of χ⁽²⁾, in Voigt's notation with x, y and z along a, b and c. Symmetry, and Kleinman's at low frequency, gives the entries that aren't listed, and all change sign in the inverted crystal.", "A powder's d is Kurtz and Perry's root mean square over orientations, which ignores phase matching. The largest d is a size, without its sign.", "The remaining notes are on the crystal's structure and ground state.", "The gap in r²SCAN+rVV10 is typically 20 to 30% too narrow, by our tests."], "caution": "The crystal's structure or ground state is in some doubt; see the notes after the results.", "structure": {"cell": {"a": 6.002, "b": 6.465, "c": 11.217}, "sites": [["K", "4a", 0.0995, 0.1185, 0.4146], ["K", "4a", 0.1697, 0.3409, 0.7782], ["P", "4a", 0.0932, 0.5796, 0.5278], ["P", "4a", 0.1705, 0.186, 0.1032]], "relaxed_in": "r²SCAN+rVV10", "starting_structure": "a measured one from the Crystallography Open Database"}, "values": {"powder_d_pm_per_V": 2.69, "largest_d_with_pump_and_harmonic_polarised_alike_pm_per_V": 3.68, "light_polarised_for_that_d": "at θ = 55° from z and φ = 45° from x", "d_pm_per_V": {"d14": -3.19}, "refractive_indices_for_light_polarised": {"along a": 2.798, "along b": 2.162, "along c": 2.151}, "miller_ratio_pm_per_V": 0.026}, "ground_state": {"method": "r²SCAN+rVV10", "program": "dft", "energy_above_hull_meV_per_atom": 0, "magnetic_order": "none"}, "notes_on_the_results": {"notes": ["Miller's ratio is the powder's d over the cube of the mean linear susceptibility. The run bounds its own numerical error at 0.01 pm/V in an entry of d.", "The remaining notes are on the crystal's structure and ground state.", "Only estimates put some other structures of this formula higher, so one may still be lower. They rest partly on stored DFT results in the DFT code's r²SCAN, shifted by a fit to the scale of the DFT code's r²SCAN+rVV10, and partly on a structure that a learned potential relaxed, and DFT didn't."]}, "run_times": {"this_property": ["r²SCAN DFPT Raman tensors and χ⁽²⁾ with their ground state (16 atoms, 32 k-points, 196-point k-mesh for the density and further k-points of its own for the field's response): 9.4 min on 16 vCPUs (Intel Xeon)."]}}